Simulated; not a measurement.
{"formula": "Cu2MgCr4S8", "space_group": "R-3m", "property": "magnetic ground state among collinear orders", "method": {"name": "r²SCAN", "program": "dft", "known_error": "On insulators without a U in our tests, it told rightly whether a magnet has a net moment or is an antiferromagnet in 124 of 135, missed measured ordered moments by 0.4 μB on average, and gave an order to 9 of 22 that really have none. Its competing phases and elements may have used any of our builds. Put on one zero, their energies agreed within 0.13 meV per atom in nine of ten, but about one magnetic run in fifty ended in another state."}, "notes": ["The moments are spins alone, and a site's is that within a sphere whose radius is about 0.4 of its atom's shortest bond.", "A label such as Cr2 counts that element's sites, in the structure's order."], "caution": "Some of these results are doubtful; see the notes after them.", "values": {"magnetic_order": "ferromagnetic", "kind_of_order_is_decided_in_this_method": true, "net_moment_μB_per_formula_unit": 12.0, "magnetisation_T": 0.55, "site_moments_μB": {"Cu": -0.04, "Cr2": 2.76, "Cr1": 2.87, "S1": -0.05, "S2": -0.06}, "list_of_orders": [{"order": "parallel spins", "energy_meV_per_magnetic_atom": 0}, {"order": "spins opposed in 1/3 of the Cr2–Cr2 pairs at 3.50 Å, 1/6 of the Cr1–Cr2 pairs at 3.59 Å and 2/3 of the Cr2–Cr2 pairs at 6.06 Å", "energy_meV_per_magnetic_atom": 5.1}, {"order": "spins opposed in none of the Cr2–Cr2 pairs at 3.50 Å, half of the Cr1–Cr2 pairs at 3.59 Å and none of the Cr2–Cr2 pairs at 6.06 Å", "energy_meV_per_magnetic_atom": 9.5}]}, "structure": {"cell": {"a": 7, "c": 17.822}, "sites": [["Cu", "6c", 0, 0, 0.1407], ["Mg", "3a", 0, 0, 0], ["Cr", "3b", 0, 0, 0.5], ["Cr", "9e", 0.5, 0, 0], ["S", "6c", 0, 0, 0.2635], ["S", "18h", 0.1576, 0.8424, 0.5852]], "relaxed_in": "r²SCAN", "starting_structure": "a calculated one from the Materials Project"}, "ground_state": {"method": "r²SCAN", "program": "dft", "energy_above_hull_meV_per_atom": 20}, "notes_on_the_results": {"notes": ["By their coarse meshes of k-points, the list's energies can be several meV off.", "The crystal's relaxation began in space group P1 with 15 atoms in the primitive cell, and ended within 0.03 Å of the higher symmetry of space group R-3m.", "Learned potentials relaxed some other structures of this formula and put them higher, and DFT didn't calculate them, so one may still be lower.", "This is the lowest state found from nine collinear starts. The list's distances and energies, per Cr, are from rougher runs with fewer k-points, on the structure relaxed from parallel spins. With the two compared states relaxed and with the full k-points, the best other state lies 2.6 meV per Cr higher. The list leaves out further states, from +12.5 up.", "Without a U, the gap in r²SCAN of a compound with moments on an open d shell can be several times too narrow."]}}